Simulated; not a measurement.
{"formula": "Ba3Se2S", "space_group": "Immm", "property": "phonon spectrum", "method": {"name": "harmonic phonons by finite displacements in r²SCAN+rVV10", "program": "The DFT code for the forces and phonopy 4.13 for the interpolation, with our own scripts for the force constants and sums", "known_error": "In our tests of r²SCAN on insulators without moments, the highest optical frequency at Γ, without any longitudinal shift, was typically 1.3% from the measured one (91 crystals) and the entropy at 298 K 1.2% (62), with nine in ten within about 6 and 4%, but one soft polar mode was 30% too low."}, "notes": ["The force constants are from frozen waves at 5 distinct wavevectors, on a superlattice that is at least 9 Å across.", "The LO–TO splitting is from Born charges and ε∞ found by perturbation theory with r²SCAN.", "The optical frequencies at Γ are without the shift of the longitudinal modes.", "On a superlattice under 10 Å across the displacements may be off by 5% or more, since it has few of the long waves on which they rest.", "The sums over the modes are given whether or not the crystal survives to each temperature, and leave out anharmonicity and thermal expansion.", "An instability between the calculated wavevectors could be missed, as could a weak one to a uniform strain.", "The Debye temperature is that of a Debye spectrum with the same mean frequency, and can lie far from the usual one, which rests on the sound waves.", "The dispersion's lines are in the reciprocal axes of the conventional cell, and run from Γ up to the wave that doubles the primitive cell. A point with * is interpolated, which is least sure for the lowest branches, and can make a real mode imaginary. At ζ = 0 the longitudinal modes have their shift for that direction. On a superlattice under 10 Å across, a low mode with * can be off by half or more, as one was in our test of HfVGe.", "Wavevectors q are in the reciprocal axes of the conventional cell.", "The remaining notes are on the crystal's structure and ground state.", "The gap in r²SCAN+rVV10 is typically 20 to 30% too narrow, by our tests."], "structure": {"cell": {"a": 4.618, "b": 6.543, "c": 13.868}, "sites": [["Ba", "2a", 0, 0, 0], ["Ba", "4i", 0, 0, 0.3387], ["Se", "4j", 0.5, 0, 0.1677], ["S", "2d", 0.5, 0, 0.5]], "relaxed_in": "r²SCAN+rVV10", "starting_structure": "a calculated one from the Alexandria database"}, "values": {"has_imaginary_modes": false, "highest_frequency_cm-1": 223, "optical_frequencies_at_gamma_cm-1": [71, 76, 77, 81, 103, 105, 110, 113, 118, 123, 128, 130, 146, 160, 183], "highest_longitudinal_frequency_at_gamma_cm-1": 223, "frequencies_at_zone_boundary_cm-1": {"q = (0, 0, 1)": [43, 45, 56, 56, 59, 62, 83, 87, 92, 108, 117, 124, 126, 128, 146, 160, 161, 217], "q = (0, 1/2, 1/2)": [50, 53, 56, 60, 74, 75, 92, 100, 110, 116, 116, 119, 126, 131, 154, 162, 183, 201], "q = (1/2, 0, 1/2)": [55, 56, 60, 65, 72, 77, 94, 99, 105, 116, 120, 125, 127, 127, 134, 141, 165, 197], "q = (1/2, 1/2, 0)": [67, 74, 77, 79, 80, 83, 99, 105, 114, 116, 117, 123, 126, 130, 132, 166, 172, 193]}, "dispersion_cm-1": {"(ζ, 0, 0)": {"ζ = 0": [0, 0, 0, 71, 76, 78, 81, 103, 105, 110, 118, 123, 129, 130, 134, 146, 183, 215], "ζ = 1/4*": [36, 48, 69, 69, 75, 82, 84, 87, 94, 110, 122, 123, 124, 128, 139, 143, 174, 210], "ζ = 1/2*": [56, 59, 63, 66, 66, 75, 97, 98, 109, 112, 123, 125, 125, 126, 133, 141, 165, 197], "ζ = 3/4*": [46, 48, 53, 55, 69, 84, 91, 98, 100, 120, 121, 123, 124, 128, 133, 144, 184, 187], "ζ = 1": [43, 45, 56, 56, 59, 62, 83, 87, 92, 108, 117, 124, 126, 128, 146, 160, 161, 217]}, "(0, ζ, 0)": {"ζ = 0": [0, 0, 0, 71, 76, 77, 84, 103, 105, 110, 113, 118, 129, 130, 138, 160, 183, 205], "ζ = 1/4*": [23, 24, 55, 69, 75, 79, 81, 106, 109, 110, 114, 123, 127, 128, 146, 161, 185, 201], "ζ = 1/2*": [41, 42, 65, 68, 70, 76, 94, 107, 111, 111, 116, 118, 122, 133, 150, 162, 193, 194], "ζ = 3/4*": [52, 53, 56, 61, 61, 65, 93, 95, 101, 109, 117, 118, 120, 133, 144, 161, 179, 209], "ζ = 1": [43, 45, 56, 56, 59, 62, 83, 87, 92, 108, 117, 124, 126, 128, 146, 160, 161, 217]}, "(0, 0, ζ)": {"ζ = 0": [0, 0, 0, 71, 76, 77, 81, 105, 105, 110, 113, 123, 129, 130, 146, 153, 160, 223], "ζ = 1/4*": [10, 17, 23, 68, 72, 77, 84, 91, 109, 113, 114, 123, 129, 130, 146, 153, 160, 222], "ζ = 1/2*": [21, 34, 45, 63, 64, 76, 76, 88, 108, 110, 116, 123, 129, 129, 146, 155, 160, 220], "ζ = 3/4*": [32, 48, 55, 58, 61, 67, 70, 91, 100, 108, 117, 124, 127, 129, 146, 159, 161, 218], "ζ = 1": [43, 45, 56, 56, 59, 62, 83, 87, 92, 108, 117, 124, 126, 128, 146, 160, 161, 217]}}, "density_of_states": {"bin_width_cm-1": 20, "percent_of_modes": [0, 2, 8, 22, 11, 19, 21, 4, 7, 5, 2, 0]}, "mean_frequency_cm-1": 109, "mean_frequency_by_element_cm-1": {"Ba": 88, "Se": 112, "S": 167}, "debye_temperature_of_the_mean_frequency_K": 209, "widest_gap_cm-1": 0, "zero_point_energy_meV_per_atom": 20.3, "vibrational_free_energy_meV_per_atom": {"50 K": 19, "100 K": 13, "200 K": -15, "298 K": -54, "600 K": -219, "1000 K": -498}, "vibrational_entropy_J_per_K_mol_atoms": {"50 K": 6.8, "100 K": 18.2, "200 K": 33.6, "298 K": 43.2, "600 K": 60.4, "1000 K": 73.0}, "isochoric_heat_capacity_J_per_K_mol_atoms": {"50 K": 12.3, "100 K": 20.1, "200 K": 23.6, "298 K": 24.3, "600 K": 24.8, "1000 K": 24.9}, "isochoric_specific_heat_at_298_K_J_per_g_K": 0.242, "mean_on_site_force_constant_N_per_m": {"Ba": 70, "Se": 62, "S": 55}, "rms_displacement_along_one_axis_at_298_K_Å": {"Ba": 0.102, "Se": 0.104, "S": 0.108}, "rms_displacement_along_one_axis_at_0_K_Å": {"Ba": 0.04, "Se": 0.046, "S": 0.058}, "rms_displacement_by_axis_at_298_K_Å": {"Ba": {"a": 0.1, "b": 0.103, "c": 0.101}, "Se": {"a": 0.104, "b": 0.104, "c": 0.105}, "S": {"a": 0.105, "b": 0.113, "c": 0.106}}}, "ground_state": {"method": "r²SCAN+rVV10", "program": "dft", "energy_above_hull_meV_per_atom": 6, "magnetic_order": "none"}, "notes_on_the_results": {"notes": ["The zone's boundary is listed only where a wave doubles the cell. The softest mode there has 63% of its kinetic energy on Ba and 37% on Se, and moves the atoms mostly along b.", "The spectrum has no gap wider than 6 cm⁻¹."]}, "run_times": {"this_property": ["r²SCAN+rVV10 single point, 9 runs (6 atoms, 128 k-points): 17 to 31 s each on 4 vCPUs, summing to 4.3 min.", "r²SCAN+rVV10 single point, 23 runs (12 atoms, 64 k-points): 11 to 19 s each on 16 vCPUs (AMD EPYC), summing to 5.3 min.", "r²SCAN DFPT permittivity and Born charges with their ground state (6 atoms, 64 k-points, further k-points of its own for the field's response): 62 s on 4 vCPUs (AMD EPYC).", "phonopy, phonon spectrum and thermal properties from given force constants (6 atoms): 2 s on 4 vCPUs (AMD EPYC).", "phonopy, phonon density of states from given force constants (6 atoms): 2 s on 4 vCPUs (AMD EPYC).", "phonopy, phonon dispersion from given force constants (6 atoms): 1 s on 4 vCPUs (AMD EPYC).", "Together these used 1.8 vCPU-hours."]}}